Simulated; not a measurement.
{"step": "CHCHCC(C)O* + O* → CCHCC(C)O* + OH*", "face": "Ir(211)", "about": "Part of a network of reactions for the thermal atomic layer deposition of Ir on itself. The slab was cut from the crystal at rev-vdW-DF2's lattice (a = 3.859 Å), and is 8.5 Å thick, with its lowest 50% of atoms held. It has (111) terraces three atoms wide, between (100) steps. In rev-vdW-DF2's tests of this slab with Cl, CO and an adatom, a finer k-mesh than the energies' moved an energy of adsorption by up to 0.008 eV (0.4%), a wider cell (where the site was the same) by 0.009 eV (0.5%), and more held layers by 0.02 eV (1.2%), where the percentages are of those energies' mean size.", "method": "Plane-wave PAW DFT in our DFT code. rev-vdW-DF2 made the structures and vibrations, from starts that learned potentials proposed, and r²SCAN+rVV10, optB88-vdW and RPBE are single points on those structures. optB88-vdW is close kin to rev-vdW-DF2, so their agreement shows little, and RPBE has no dispersion, so it binds large fragments too weakly. A star marks what is adsorbed. Each fragment is alone in its cell on a clean face, where a film that grows is crowded and rough. Energies are electronic, with no zero-point energy unless they say so. The slab is Ir72, with its lowest 36 atoms held, in a cell of 1.09 nm² by 25 Å, with a dipole correction. Its k-mesh is 2×2 shifted for structures and 3×3 shifted for energies, which are extrapolated from a Gaussian smearing of 0.2 eV. Each energy had a search for lower electronic states. rev-vdW-DF2's also tested for a magnet, and the other methods have spin only where it found one. Wavenumbers are with the slab held still, so by the reduced mass the stretch of a bond to one of its atoms is too low, by up to about half where that atom is much the lighter. Reactants and products are each at their lowest found, and apart, from runs that aren't among those timed here. Atoms count as bonded within 1.22 times the sum of their covalent radii plus 0.1 Å, and hollows of different stacking aren't told apart.", "search": "The learned potential PET-MAD began 18 scans and 40 guesses with the bonds half made, and refined the lowest, which it also tried at 24 other places. Another learned potential climbed from 32 copies of the lowest tops. DFT tried 3 of the lowest paths, and a lower one may exist. Moves between sites and conformers are taken to be faster than the step. One calculator jumped between all these structures, which is the likely cause of any warning on its trajectory's energy.", "known_errors": ["Against 15 barriers of small molecules on Ru, Rh, Ir and NiAl, derived from measurements (three are those of functionals that match molecular beams, one of them RPBE), the mean absolute error was 0.41 eV (46% of the mean size) in rev-vdW-DF2, 0.50 (55%) in r²SCAN+rVV10, 0.35 (39%) in optB88-vdW and 0.16 (18%) in RPBE. On average rev-vdW-DF2 put the 7 from the gas 0.56 eV (77%) too low, the 5 splittings on the surface 0.29 eV (31%) too low and the 3 recombinations 0.28 eV (22%) too high. In rev-vdW-DF2, 29 differences between them of over 0.2 eV (0.87 on average) were 58% off, and 86% had the right sign. So rev-vdW-DF2 missed our pass mark (0.2 eV and 25%, with differences under 50% off and 85% right in sign). RPBE met it. Trends between faces are barely tested. No measured case had a halogen, a precursor or a large ligand, or was on Mo or a silicide.", "A random 162 steps were searched again on PET-MAD alone, about three times as hard and from another seed. In rev-vdW-DF2 its top was over 0.1 eV lower (about 14% of a typical barrier) in 24, and that much higher in 11. Only 10 of the lower ones were converged saddles that lead to the products, and those were at most 0.5 eV lower.", "As a test of the program alone, VASP made r²SCAN+rVV10 single points on the same structures for 1099 steps of smaller fragments without spin. Its barriers differed from our DFT code's by a mean 0.004 eV (0.6% of their mean size), and by at most 0.03."], "outcome": "The top is a saddle that was converged on DFT's forces, with a negative curvature along its mode. DFT relaxations from its two sides gave the structures before and after it. Those could stop at 0.05 eV/Å, so either may be a shelf and no true minimum.", "top_above_the_reactants_eV": {"rev-vdW-DF2": 1.95, "r²SCAN+rVV10": 1.99, "optB88-vdW": 2.09, "RPBE": 2.33, "range": "0.38 eV, 18% of their mean size (0.14 eV without RPBE)"}, "reaction_energy_eV": {"rev-vdW-DF2": 0.26, "r²SCAN+rVV10": 0.16, "optB88-vdW": 0.39, "RPBE": 0.44, "range": "0.28 eV, 90% of their mean size (0.23 eV without RPBE)", "signs": "agree"}, "rates": {"about": "By transition-state theory, at kT/h over the highest in free energy of the top and the two sides, with no tunnelling, diffusion or count of equivalent paths. Where two fragments meet, a constant is per site, and is to be multiplied by both coverages. The adsorbate's atoms vibrate harmonically on a rigid slab, with imaginary modes and those under 50 cm⁻¹ raised to that, which understates the entropy of what is loosely bound.", "°C": [200, 300, 400], "forward": {"rev-vdW-DF2_zero_point_change_to_the_top_eV": -0.15, "rev-vdW-DF2_prefactor_over_the_top_at_300_°C_per_s": "3.6e+12", "log10_rate_constant_per_s": {"rev-vdW-DF2": [-6.7, -3.3, -0.9], "r²SCAN+rVV10": [-7.2, -3.7, -1.3], "optB88-vdW": [-8.2, -4.6, -2.0], "RPBE": [-10.8, -6.7, -3.8], "range": [4.1, 3.4, 2.9], "range_without_RPBE": [1.5, 1.3, 1.1]}}, "backward": {"rev-vdW-DF2_zero_point_change_to_the_top_eV": -0.15, "rev-vdW-DF2_prefactor_over_the_top_at_300_°C_per_s": "3.2e+12", "log10_rate_constant_per_s": {"rev-vdW-DF2": [-3.8, -1.0, 1.1], "r²SCAN+rVV10": [-5.5, -2.3, -0.1], "optB88-vdW": [-4.0, -1.1, 1.0], "RPBE": [-6.1, -2.8, -0.5], "range": [2.3, 1.8, 1.6], "range_without_RPBE": [1.7, 1.3, 1.2]}}}, "in_rev-vdW-DF2": {"apart": {"CHCHCC(C)O*": "C to 4 Ir; C to 1 Ir; C to 2 Ir", "O*": "O to 2 Ir", "CCHCC(C)O*": "C to 3 Ir; C to 1 Ir; C to 2 Ir; C to 4 Ir", "OH*": "O to 2 Ir"}, "along_the_path": {"before": {"eV_against_the_top_on_the_structures_mesh": -1.09, "parting_C7–H8_Å": 1.1, "forming_H8–O9_Å": 3.02, "bonded": "C to 2 Ir (×3); C to 1 Ir; O to 2 Ir"}, "top": {"eV_against_the_top_on_the_structures_mesh": 0.0, "parting_C7–H8_Å": 1.33, "forming_H8–O9_Å": 1.35, "bonded": "C to 2 Ir (×2); C to 1 Ir; C to 3 Ir; O to 2 Ir"}, "after": {"eV_against_the_top_on_the_structures_mesh": -1.02, "parting_C7–H8_Å": 2.84, "forming_H8–O9_Å": 0.98, "bonded": "C to 2 Ir (×2); C to 1 Ir; C to 3 Ir; O to 2 Ir"}}, "at_the_top": {"bonds_to_the_slab_Å": {"C1–Ir(s)": [1.93, 1.97], "C4–Ir(s)": [2.09, 2.22], "C5–Ir(s)": [2.23], "C7–Ir(s)": [2.03, 2.16, 2.31], "O9–Ir(s)": [2.0, 2.03]}, "own_bonds_Å": {"C1–C2": 1.51, "C2–O3": 1.22, "C2–C4": 1.5, "C4–C5": 1.48, "C5–H6": 1.1, "C5–C7": 1.47, "C7–H8": 1.33}, "bader_charge_e": -1.47, "bader_charges_e": {"C1": -0.34, "C2": 1.01, "O3": -1.07, "C4": -0.23, "C5": -0.07, "H6": 0.1, "C7": -0.43, "H8": 0.37, "O9": -0.82}, "work_function_eV": {"clean": 5.53, "with_it": 5.88}, "d_band_centre_of_the_bonded_atoms_when_clean_eV": -2.09, "largest_move_of_a_slab_atom_Å": 0.24, "wavenumbers_cm-1": "1505i 75 142 230 251 286 326 342 388 411 463 503 523 544 585 683 721 851 923 1021 1061 1084 1116 1181 1242 1639 3010", "structure_Å": "C1 0.00 0.00 0.56; C2 -0.43 1.13 1.47; O3 -0.09 1.30 2.62; C4 -1.44 1.91 0.67; C5 -1.74 3.31 1.08; H6 -1.40 3.61 2.08; C7 -2.79 4.08 0.41; H8 -3.98 3.98 1.00; O9 -5.11 3.28 1.23; Ir(s) 1.01 0.11 -1.12; Ir(s) -0.47 -1.79 0.05; Ir(s) -1.11 1.82 -1.39; Ir(s) -2.57 0.12 0.04; Ir(s) -0.74 4.38 -0.61; Ir(s) -3.28 3.46 -1.46; Ir(s) -2.93 6.00 -0.57; Ir(s) -4.69 1.69 0.05; Ir(s) -6.73 3.58 0.09"}}, "run_times": ["a search for a fragment's poses with the learned potential PET-MAD (80 atoms): 663 s on 16 vCPUs (AMD EPYC).", "a search for a step's saddles with the learned potential PET-MAD (81 atoms): 1,239 s on 16 vCPUs (Intel Xeon).", "rev-vdW-DF2 search for a saddle and its ends in our DFT code, with the learned potential PET-MAD choosing the steps (81 atoms): 2,023 s on 16 vCPUs (Intel Xeon).", "rev-vdW-DF2 relaxation of a slab in our DFT code (72 atoms): 37 s on 16 vCPUs (AMD EPYC).", "rev-vdW-DF2 single point on a slab in our DFT code, with a search for lower electronic states, 3 runs (72 to 81 atoms): 23 to 340 s each on 16 vCPUs (AMD EPYC).", "r²SCAN+rVV10 single point on a slab in our DFT code, with a search for lower electronic states, 2 runs (72 to 81 atoms): 120 to 291 s each on 16 vCPUs (AMD EPYC, Intel Xeon).", "optB88-vdW single point on a slab in our DFT code, with a search for lower electronic states, 2 runs (72 to 81 atoms): 48 to 254 s each on 16 vCPUs (AMD EPYC, Intel Xeon).", "RPBE single point on a slab in our DFT code, with a search for lower electronic states, 2 runs (72 to 81 atoms): 37 to 106 s each on 16 vCPUs (AMD EPYC, Intel Xeon).", "searches for saddles and their ends with a learned potential, and not DFT (81 atoms): 15 s on one shared H100.", "rev-vdW-DF2 force constants of an adsorbate by finite differences in our DFT code, 2 runs (81 atoms): 382 to 939 s each on 16 vCPUs (AMD EPYC, Intel Xeon)."]}